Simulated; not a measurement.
{"formula": "K2BaMgBr6", "space_group": "P2_1/c", "property": "orbital make-up of the electronic states", "method": {"name": "r²SCAN+rVV10, with Löwdin's projections of the states", "program": "our DFT code", "known_error": "In our tests on 61 crystals, our DFT code and VASP agreed within 0.05 eV on a centre and 1 point on a share nine times in ten, but another choice of orbitals often changes a share by 10 to 60% of itself, and typically moves a centre by 0.1 eV, or by 0.3 for an early metal's d and 0.7 for a metal's p."}, "notes": ["Our DFT code projects the states on free atoms' orbitals, made orthogonal by Löwdin's method, and our own script averages over energy, so counts and shares are approximate.", "A shell's centre is the mean energy of the middle 80% of its filled states, over all its element's atoms, and its marks are the means around their 10% and 90% points. Its count includes its share of the bonds, so a formally empty shell has one too.", "Energies are from the valence-band top, and states are counted down to −17 eV. A shell may have gaps between its marks, so its centre is a mean and needn't be a level. Weight in a distant band can pull a mark far out, and the centre too.", "The shares of the highest filled and the lowest empty state are means over any states that are degenerate with them. Those within 0.3 eV can differ, since a flatter band nearby can outweigh that state.", "The empty d shell of Ba is projected on for the shares, and not for the counts.", "The d shell of Ba is wide enough to take in part of the neighbours' states, so its weight in the filled states can be too high.", "These states are calculated without spin–orbit coupling, which would split Ba 5p and Br 4p.", "The remaining notes are on the crystal's structure and ground state.", "The gap of a halide in r²SCAN+rVV10 is typically 25 to 35% too narrow, by our tests."], "caution": "Some of these results are doubtful; see the notes after them.", "structure": {"cell": {"a": 7.499, "b": 8.1, "c": 13.205, "beta": 123.43}, "sites": [["K", "4e", 0.2896, 0.0885, 0.7559], ["Ba", "2a", 0, 0, 0], ["Mg", "2d", 0.5, 0, 0.5], ["Br", "4e", 0.1505, 0.0385, 0.2749], ["Br", "4e", 0.2664, 0.6693, 0.0605], ["Br", "4e", 0.4061, 0.2126, 0.0652]], "relaxed_in": "r²SCAN+rVV10", "starting_structure": "a calculated one from the Alexandria database"}, "values": {"filled_shells": {"K 3p": {"electrons_per_atom": 6.0, "centre_eV": -11.7, "lower_mark_eV": -11.8, "upper_mark_eV": -11.6}, "Ba 5p": {"electrons_per_atom": 6.0, "centre_eV": -10.99, "lower_mark_eV": -11.8, "upper_mark_eV": -10.9}, "Br 4p": {"electrons_per_atom": 5.8, "centre_eV": -0.92, "lower_mark_eV": -2.1, "upper_mark_eV": -0.2}}, "shares_within_0.3_eV_of_the_valence_band_top_percent": {"Br 4p": 98, "Ba 5d": 1, "the rest": 1}, "shares_within_0.3_eV_of_the_conduction_band_bottom_percent": {"Ba 5d": 19, "Br 4p": 3, "the rest": 77}, "shares_of_the_highest_filled_state_percent": {"Br 4p": 99, "the rest": 1}, "shares_of_the_lowest_empty_state_percent": {"Br 4p": 1, "Ba 5d": 1, "the rest": 98}}, "ground_state": {"method": "r²SCAN+rVV10", "program": "our DFT code", "energy_above_hull_meV_per_atom": 57, "magnetic_order": "none"}, "notes_on_the_results": {"notes": ["The highest energy at which K 3p holds most of the states is −11.62 eV, and the next band begins 0.55 eV above that. The highest energy at which Ba 5p holds most of the states is −10.92 eV, and the next band begins 7.95 eV above that.", "The rest of the states lies in shells that aren't named, such as most elements' outer s, or in no orbital, as between the atoms. At the conduction-band bottom it is so large that the named shells are a poor description. Most metals' empty p shells aren't projected on, so their neighbours' counts and shares take in part of that weight."]}, "run_times": {"this_property": ["Our DFT code, r²SCAN+rVV10 single point with density of states, 2 runs (20 atoms, 36 k-points, 280-point k-mesh for the density of states): 88 s to 1.7 min each on 16 vCPUs (Intel Xeon).", "Of these, the runs added for the analysis of the shells (methods run: r²SCAN+rVV10) used 23 vCPU-minutes.", "Of these, the runs added for the analysis of the band edges (methods run: r²SCAN+rVV10) used 27 vCPU-minutes.", "A calculation may also rest on runs that weren't added for it."]}}